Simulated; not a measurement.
{"formula": "Ga2Al2As2O9", "space_group": "Pbam", "property": "point defect", "of": {"defect": "Mg on Ga's site"}, "method": {"name": "r²SCAN supercell at one k-point, searched from several starting structures in PBEsol, corrected for its size, and set against HSE06's band edges", "program": "VASP 6.6.1, with our DFT code for the band edges and the permittivity, and pydefect 0.10.1 for the correction", "known_error": "Twenty-four acceptors' levels were 0.26 eV from measured ones on average, and mostly too deep; formation energies were 0.5 eV off for Schottky and Frenkel pairs, nearly all in halides, and a like calculation of neutral oxygen vacancies was 0.8 eV off."}, "notes": ["Charges from +1 to −1 were calculated, in a supercell of 60 atoms whose images lie 9.6 Å apart. There, at one mean-value k-point, away from Γ, VASP relaxed ten defect structures with PBEsol, and then, with r²SCAN, the best at each charge that the defect held. A relaxation stops, often at its first step in the second functional, once it is predicted to gain under 4 meV more in the first or 8 meV in the second, and that gain is counted. One that runs out of steps may have up to 50 meV left. The size correction (after Kumagai and Oba) uses a static permittivity of 10.0 to 11.3 by axis.", "Only the nearest neighbours are listed, so longer bonds may be left out.", "The remaining notes are on the crystal's structure and ground state.", "The gap in r²SCAN is typically 20 to 30% too narrow, by our tests."], "caution": "Some of these results are doubtful; see the notes after them.", "structure": {"cell": {"a": 7.787, "b": 7.935, "c": 5.645}, "sites": [["Ga", "4g", 0.1559, 0.3376, 0], ["Al", "4e", 0, 0, 0.245], ["As", "4h", 0.1892, 0.6851, 0.5], ["O", "2c", 0, 0.5, 0], ["O", "4g", 0.1177, 0.8988, 0], ["O", "4h", 0.1354, 0.9082, 0.5], ["O", "8i", 0.1501, 0.1942, 0.2664]], "relaxed_in": "r²SCAN", "starting_structure": "a guess, made by putting other elements into another crystal's structure, and relaxing or resizing it with learned potentials"}, "values": {"stable_charges": null, "transition_levels": null, "formation_energy_with_fermi_level_at_valence_band_top_eV": null, "formation_energy_with_fermi_level_in_mid_gap_eV": null}, "ground_state": {"method": "r²SCAN", "program": "our DFT code", "energy_above_hull_meV_per_atom": 0, "magnetic_order": "none"}, "notes_on_the_results": {"notes": ["The band edges are HSE06's, by our DFT code, 5.0 eV apart. Aligned by the mean electrostatic potential, HSE06's valence-band top lies 0.58 eV below r²SCAN's, and its conduction-band bottom 0.35 eV above r²SCAN's, whose gap is 4.07 eV with the supercell's settings. Unless it is said below, a deep level stays put while those edges move, so its depth changes by that edge's shift.", "The defect's levels aren't settled, since at a charge of +1 the whole cell rearranged. Started from the same rearrangement, the perfect supercell gains nothing that matters in PBEsol, so the rearrangement is the defect's own, and reaches too far for this cell.", "The study goes on without counting those runs of the defect, so none of the numbers below is settled. As the Fermi level rises through the gap, the defect's charge goes from 0 to −1. (0/−1) lies 1.61 eV above the valence-band top and 3.39 eV below the conduction-band bottom: its hole traps itself on a single O (one with 1 Ga and 1 Mg neighbours). That comes from the closed shell's own orbital, counted from the band edge, which avoids the self-interaction that spreads such a carrier. This level moves with that edge, so HSE06's shift is no part of its depth.", "At a charge of −1, it has 4 O at 1.86 to 1.96 Å, where Ga had 4 O at 1.77 to 1.89 Å. At a charge of 0 the defect has the trapped hole. 88% of its orbital is on one O. The O's bond to Ga, of 1.74 Å, lengthens by 0.11 Å, and its bond to Mg, of 1.86 Å, lengthens by 0.12 Å.", "Formation energy, not settled: 0.67 eV with the Fermi level in mid-gap (1.57 eV at the valence-band top and −1.83 eV at the conduction-band bottom), under the conditions of growth that favour the defect most, with chemical potentials, counted from the elements at 0 K, of −4.60 eV for Mg and −2.59 eV for Ga, in equilibrium with solid Al₄As₂O₉ (structure by analogy), solid MgAs₂O₄ (structure by analogy), solid Mg₃(AsO₄)₂ from the Materials Project and solid MgGaAlO₄ from OQMD. Where the energy is below zero, the defect would form until it had moved the Fermi level.", "At a charge of 0 the defect can capture an electron from the conduction-band bottom, which frees 3.39 eV. Its luminescence isn't settled, since its levels aren't, so these numbers are only for information. The atoms then move, by 2.0 amu^½ Å in mass-weighted distance, and give 0.93 eV to phonons, so the emission peaks at 2.46 eV. Of that relaxation, 0.36 eV is the correction for the cell's size, mostly for the ions' polarisation beyond it. The motion and its forces are only those within the cell. By the forces that set off that motion, the phonons' mean energy is 56 meV, and so the Huang–Rhys factor is 17. That makes the band 0.53 eV wide at half its height in the cold, and 0.60 eV at 300 K. The two states' parabolas cross 1.6 eV up, which is the classical barrier to capture without light. Any error in HSE06's gap passes into these energies.", "At a charge of +1 at least one starting structure didn't settle, or rearranged the whole cell, and is left out.", "These further numbers aren't settled. A state at a charge of +1 isn't counted, since the whole cell rearranged. If it is counted, then by r²SCAN's own states, at +1, 0 and −1, without the trapped one, (+1/0) lies 0.17 eV above the valence-band top. A carrier in a wide orbital is counted from its band edge there, and moves with it from r²SCAN to HSE06. The energy of so spread a hole depends on the cell. At its one k-point, the perfect crystal's highest filled level lies 0.10 eV below the valence-band top."]}, "run_times": {"this_property": ["Our DFT code, r²SCAN single point (30 atoms, 24 k-points): 20 s on 4 vCPUs (Intel Xeon).", "Our DFT code, HSE06 single point with band energies (30 atoms, 16 k-points, bands at 2 k-points): 2.4 min on 16 vCPUs (Intel Xeon).", "Our DFT code, r²SCAN single point with band energies (30 atoms, 54 k-points, bands at 4 k-points): 34 s on 4 vCPUs (Intel Xeon).", "Our DFT code, r²SCAN DFPT Γ-point phonons, permittivity and Born charges with their ground state (30 atoms, 24 k-points, further k-points of its own for the field's response): 80 s on 16 vCPUs (Intel Xeon).", "pydefect, finite-size charge corrections, 16 runs: 2 to 4 s each on 4 vCPUs, summing to 46 s.", "Its runs, timed or not, include those on the perfect crystal, and any on an element, but not those behind its hull of competing phases."]}}